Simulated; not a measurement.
{"formula": "Sr3Ag2Fe2O5Se2", "space_group": "I4/mmm", "property": "lattice thermal conductivity", "of": {"temperature_K": 600}, "method": {"name": "the phonons' Boltzmann equation with three-phonon, four-phonon and isotope scattering but none by spins, and wave-like tunnelling between branches, on forces from r²SCAN", "program": "The DFT code, phono3py 4.13 and FourPhonon 1.3, with our own scripts for the force constants", "known_error": "In our tests near 300 K, some in PBEsol, crystals that were too anharmonic for this method or had imaginary modes came out at 0.3 to 4 times the measured value."}, "notes": ["The crystal is taken as perfectly ordered, and any mixing of its elements on one kind of site, as in a solid solution, would usually lower the conductivity, and greatly if their masses differ widely.", "An element's sites are numbered in the order in which the structure lists them.", "Wavevectors q are in the reciprocal axes of the conventional cell.", "The remaining notes are on the crystal's structure and ground state.", "r²SCAN can choose the wrong magnetic order, or give one to a crystal that really has none."], "caution": "Some of these results are doubtful; see the notes after them.", "structure": {"cell": {"a": 3.986, "c": 28.394}, "sites": [["Ag", "4d", 0, 0.5, 0.25], ["Sr", "2a", 0, 0, 0], ["Sr", "4e", 0, 0, 0.1296], ["Fe", "4e", 0, 0, 0.4345], ["O", "2b", 0, 0, 0.5], ["O", "8g", 0, 0.5, 0.074], ["Se", "4e", 0, 0, 0.3178]], "relaxed_in": "r²SCAN", "starting_structure": "a calculated one from the Open Quantum Materials Database"}, "values": {"conductivity_W_per_m_K": null}, "ground_state": {"method": "r²SCAN", "program": "dft", "energy_above_hull_meV_per_atom": 0, "magnetic_order": "antiferromagnetic"}, "notes_on_the_results": {"notes": ["The conductivity isn't settled, since at 600 K the calculated widths of its phonons are on average 17.2% of their frequencies, counting none as over 100%, and we trust this perturbation theory only up to 8%. The fitted force constants give no imaginary phonon.", "The solution itself came to 1.03 W/(m K), as a mean over directions. That and the figures below may be far off, and count as no values. In our tests, crystals that were too anharmonic mostly came out at 0.4 to 0.9 times their measured conductivities, but CuI at 4 times. The force constants were fitted to the forces in 38 randomly displaced supercells, with Born charges found by perturbation theory with PBEsol+U, on the crystal as relaxed in that, with a U of 3.5 eV on Fe.", "By direction, the solution came to 1.26 W/(m K) in the plane of a and b, and 0.56 along c.", "The forces are those of the antiferromagnetic state that was calculated, at 0 K. Its spins then have less symmetry than the crystal, so the fit averages the force constants over their domains, and misses the harmonic forces by 0.9%. Heat that the spins carry is left out, and so is their scattering of phonons. That scattering would lower the lattice's part, above all where the spins are disordered. In our test at 300 K, MnF₂, MnO and MnTe, and NiO and Fe₂O₃ with a U, came out at 0.7 to 1.4 times their measured conductivities, but Cr₂O₃ at 3.4 times.", "The heat capacity is 2.49 MJ/(m³ K). In displacements as large as classical thermal motion's, the cubic forces are 25% of the harmonic ones. The strongest bonds set that figure, which says little of a loosely held atom. Over all the modes, most of which carry little heat, the phonons' widths are on average 17.2% of their frequencies. Four-phonon collisions make 24% of the scattering of those that carry the heat.", "Half of the heat is carried by phonons below 194 cm⁻¹, and nine tenths below 397, in a spectrum that reaches 772 and whose widest gap runs from 581 to 722. Half is carried by free paths of over 0.61 nm, in modes that hold 9.9% of the heat capacity. Half is carried by phonons that are faster than 2.5 km/s, and half by those that live longer than 0.27 ps. These medians follow whichever modes still carry the heat, so more scattering can raise them. Those figures are of the mean over directions. In the worst one, half of the heat is carried by modes that hold 0.02% of the heat capacity, and the carriers' velocities have a median component that way of 4.1 km/s, and their lifetimes a median of 16 ps. In the best, those are 6.3%, 2.1 km/s and 0.24 ps.", "By frequency, in steps of 50 cm⁻¹ from zero, the shares of the heat are 24, 14, 9, 5, 9, 10, 13, 7 and 7%, with 3% above 450. By branch, counted from the lowest at each wavevector, the first 6 carry 9, 7, 9, 3, 2 and 2%, and the other 36 together 67%.", "These are the 8 modes with the largest shares of the heat on this mesh of 486 wavevectors, each with its number of equivalent wavevectors, its frequency, speed and lifetime, and their joint share: branch 3 at q = (0, 0, 1/3), ×2, 17 cm⁻¹, 4.2 km/s, 28 ps, 4.8%; branch 1 at q = (1/9, 0, 1/3), ×8, 25 cm⁻¹, 2.5 km/s, 3.5 ps, 2.5%; branch 3 at q = (0, 0, 2/3), ×2, 33 cm⁻¹, 4.0 km/s, 9.5 ps, 1.8%; branch 1 at q = (1/9, 0, 0), ×4, 26 cm⁻¹, 2.6 km/s, 3.4 ps, 1.6%; branch 2 at q = (0, 0, 1/3), ×2, 11 cm⁻¹, 2.6 km/s, 16 ps, 1.1%; branch 1 at q = (0, 0, 1/3), ×2, 11 cm⁻¹, 2.6 km/s, 16 ps, 1.1%; branch 2 at q = (1/9, 0, 1/3), ×8, 31 cm⁻¹, 2.5 km/s, 1.2 ps, 0.9%; branch 2 at q = (1/9, 1/9, 1/3), ×8, 36 cm⁻¹, 2.3 km/s, 1.8 ps, 0.9%. The modes nearest Γ also stand for the longer waves that the mesh misses, so their shares, and those of the lowest frequencies, depend on the mesh. The four-phonon rates are sampled at random, so the lifetime and share of a mode that is scattered mostly that way can be far off.", "It would be 20% higher without four-phonon scattering, the same with one isotope of each element, and 1% lower by relaxation times, which treat every collision as resisting the flow. Tunnelling between modes gives 48% of it, or 0.50 W/(m K), which is left out of the shares of the heat above. In grains of 100 nm, whose walls scatter every phonon, it is 1.01 W/(m K), or 98% as much. That includes 0.50 W/(m K) of tunnelling, which was calculated again with the walls' scattering added to the modes' widths. Of the heat in those grains, tunnelling aside, half is carried below 200 cm⁻¹ and nine tenths below 401, and the lowest three branches carry 22%. With tunnelling, the conductivity within such a grain is 1.25 W/(m K) along a, 1.25 along b and 0.52 along c. Tunnelling isn't calculated again for the mean values without four-phonon scattering and with one isotope of each element, but is held at 0.50 W/(m K).", "By the fitted force constants, the lowest optical mode at Γ is 38 cm⁻¹, moving the atoms mostly perpendicular to c, with 69% of its kinetic energy on Ag and 18% on Sr (12% on Sr1); and the lowest mode of the waves that double the cell, at q = (1/2, 1/2, 0), is 16 cm⁻¹, moving the atoms mostly perpendicular to c, with 100% of its kinetic energy on Ag. Under 40 cm⁻¹ the fit can be off by tens of cm⁻¹, and can hide a weak instability. A mode can be low because its atoms are heavy, so these shares needn't show which atom is held most loosely.", "At 600 K its phonons are strongly damped. Heat then also shifts their frequencies, which is left out, and can change the value by a third or more.", "A separate calculation of its harmonic spectrum, by frozen waves, found no imaginary mode at its own wavevectors.", "The remaining notes are on the crystal's structure and ground state.", "Without a U, the gap in r²SCAN of a compound with moments on an open d shell can be several times too narrow."]}, "run_times": {"this_property": ["Drawing of randomly displaced supercells: 2 s on 4 vCPUs (Intel Xeon).", "r²SCAN single point, 42 runs (spin-polarised): from 58 s (84 atoms, 6 k-points) to 7.0 min (140 atoms, 2×2×2 k-mesh) on 16 vCPUs (Intel Xeon), summing to 2.1 h.", "PBEsol+U single point (28 atoms, 20 k-points, spin-polarised): 37 s on 4 vCPUs (Intel Xeon).", "PBEsol+U single point (28 atoms, 100 k-points, spin-polarised): 19 s on 16 vCPUs (AMD EPYC).", "PBEsol+U relaxation (28 atoms, 20 k-points, spin-polarised, 5 steps): 12 s on 16 vCPUs (AMD EPYC).", "PBEsol+U single point with band energies, 2 runs (28 atoms, 100 k-points, spin-polarised): 27 s (bands at 43 k-points) and 41 s (bands at 8 k-points) on 16 vCPUs.", "PBEsol+U DFPT permittivity and Born charges with their ground state (28 atoms, 60 k-points, further k-points of its own for the field's response, spin-polarised): 6.1 min on 16 vCPUs (Intel Xeon).", "phono3py and FourPhonon, phonon Boltzmann transport with three-phonon scattering and randomly sampled four-phonon processes, after a fit of force constants to given forces (14 atoms, 486 three-phonon q-points): 4.9 min on 16 vCPUs (AMD EPYC).", "Together these used 37 vCPU-hours."]}}